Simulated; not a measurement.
{"formula": "Sc2TaCo3", "space_group": "Cmmm", "property": "electric field gradients and quadrupole couplings", "method": {"name": "r²SCAN", "program": "dft", "known_error": "In our tests on 74 crystals, none a known magnet or with a U, 83 quadrupole couplings lay typically 10% from the measured ones, but small ones can be far off, and in four salts with nearly degenerate d orbitals Fe's Mössbauer splittings were mostly 1.6 to 3 times too large."}, "notes": ["The gradients are for atoms at rest. Vzz is the tensor's principal value of largest size. A coupling is the size of eQVzz/h, for the isotope's tabulated quadrupole moment Q (Stone, IAEA, INDC(NDS)-0833, 2021). A site's number counts its element's sites in the structure's order.", "Spin–orbit coupling is left out, which can move the gradients at and beside Ta. In our tests it moved some heavy elements' by next to nothing, and Bi's in Bi₂Se₃ by over half.", "The gradients are those of the magnetic state, whose order, uneven filling of the orbitals or slight distortion can give a site a gradient or an asymmetry that the structure's symmetry forbids. Where it makes a site's atoms differ, the largest is given. An NQR line leaves out the hyperfine field of that order, which would split it.", "The remaining notes are on the crystal's structure and ground state.", "r²SCAN can give a metal moments that are too large, or that the real one lacks, and can choose the wrong order."], "caution": "Some of these results are doubtful; see the notes after them.", "structure": {"cell": {"a": 4.413, "b": 13.314, "c": 3.093}, "sites": [["Sc", "4i", 0, 0.3319, 0], ["Ta", "2a", 0, 0, 0], ["Co", "2c", 0.5, 0, 0.5], ["Co", "4j", 0, 0.155, 0.5]], "relaxed_in": "r²SCAN", "starting_structure": "a calculated one from the Alexandria database"}, "values": {"sites": {"Sc": {"Vzz_1e21_V_per_m2": 0.86, "asymmetry": 0.6, "Vzz_axis": "along c", "isotope": "45Sc", "quadrupole_coupling_size_MHz": 4.6, "highest_NQR_line_MHz": 0.949}, "Ta": {"Vzz_1e21_V_per_m2": -8.25, "asymmetry": 0.94, "isotope": "181Ta", "quadrupole_coupling_size_MHz": 632, "highest_NQR_line_MHz": 123}, "Co1": {"Vzz_1e21_V_per_m2": -0.83, "asymmetry": 0.66, "isotope": "59Co", "quadrupole_coupling_size_MHz": 8.45, "highest_NQR_line_MHz": 1.73}, "Co2": {"Vzz_1e21_V_per_m2": -0.67, "asymmetry": 0.29, "isotope": "59Co", "quadrupole_coupling_size_MHz": 6.84, "highest_NQR_line_MHz": 1.45}}}, "ground_state": {"method": "r²SCAN", "program": "dft", "energy_above_hull_meV_per_atom": 0, "magnetic_order": "ferromagnetic"}, "notes_on_the_results": {"notes": ["At Ta, Co1 and Co2, a coarser mesh of k-points may change the gradient by up to a quarter, or by 0.04 × 10²¹ V/m² where it is small.", "Where the asymmetry is near 1, Vzz's sign and axis say little."]}, "run_times": {"this_property": ["r²SCAN single point with electric field gradients, 2 runs (6 atoms, spin-polarised): 44 s (2,112 k-points) and 95 s (4,160 k-points) on 16 vCPUs (AMD EPYC)."]}}